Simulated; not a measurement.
{"formula": "SrGeV2O8", "space_group": "C2/m", "property": "elastic stiffness", "method": {"name": "r²SCAN, from the stresses under strains of about 1% with the atoms relaxed, at 0 K", "program": "dft", "known_error": "In our tests of r²SCAN on semiconductors and insulators without moments, the bulk modulus was typically 6% from the measured one (167 crystals), and the shear modulus 4%, mostly too high (57)."}, "notes": ["The constants are the independent ones, in Voigt's notation, with x along a and y in the plane of a and b.", "The first three moduli are a polycrystal's, as Hill's means of Reuss's and Voigt's bounds, and they give the sound speeds and the Debye temperature. The hydrostatic bulk modulus is a single crystal's, in the limit of zero pressure. The minimum conductivity is Cahill's estimate of what vibrations alone would carry in the same solid fully disordered, at high temperature, and isn't the crystal's.", "An elastically stable crystal can still have unstable vibrations.", "The remaining notes are on the crystal's structure and ground state.", "In our tests on thirteen oxides of pentavalent V, the gap in r²SCAN was from 13% narrower than the measured one to 30% wider, and more often wider."], "caution": "Some of these results are doubtful; see the notes after them.", "structure": {"cell": {"a": 8.369, "b": 5.515, "c": 7.156, "beta": 92.83}, "sites": [["Sr", "2a", 0, 0, 0], ["Ge", "2c", 0, 0, 0.5], ["V", "4i", 0.3696, 0, 0.7102], ["O", "4i", 0.2214, 0, 0.5422], ["O", "4i", 0.3025, 0, 0.9228], ["O", "8j", 0.0162, 0.2351, 0.3101]], "relaxed_in": "r²SCAN", "starting_structure": "a calculated one, made by putting other elements into a structure from the Materials Project or the Crystallography Open Database and relaxing it with the learned potential PET-OMat"}, "values": {"bulk_modulus_GPa": 66.7, "shear_modulus_GPa": 40.6, "young_modulus_GPa": 101, "poisson_ratio": 0.25, "elastically_stable": true, "elastic_constants_GPa": {"C11": 91.5, "C12": 48.7, "C13": 29.1, "C22": 201, "C23": 58.3, "C33": 125, "C44": 49.0, "C55": 33.9, "C66": 41.2, "C15": -24.0, "C25": -11.8, "C35": -7.2, "C46": -8.3}, "density_g_per_cm3": 3.93, "hydrostatic_bulk_modulus_GPa": 56.7, "bulk_modulus_bounds_GPa": [56.7, 76.7], "shear_modulus_bounds_GPa": [37.6, 43.6], "universal_anisotropy_index": 1.2, "bulk_over_shear_modulus": 1.64, "young_moduli_along_x_y_z_GPa": [64.8, 160, 105], "linear_compressibilities_along_x_y_z_per_TPa": [11.0, 1.3, 5.38], "longitudinal_sound_speed_km_per_s": 5.55, "transverse_sound_speed_km_per_s": 3.22, "mean_sound_speed_km_per_s": 3.57, "debye_temperature_K": 444, "minimum_lattice_thermal_conductivity_W_per_m_K": 1.2}, "ground_state": {"method": "r²SCAN", "program": "dft", "energy_above_hull_meV_per_atom": 5, "magnetic_order": "none"}, "notes_on_the_results": {"notes": ["The crystal is so anisotropic that its polycrystal's bulk modulus, and what follows from that, is only a rough guide.", "The remaining notes are on the crystal's structure and ground state.", "The crystal lies 5 meV per atom above another structure of this formula, one built by analogy with a form of SrGeP₂O₈, in space group C2/c."]}, "run_times": {"this_property": ["r²SCAN relaxation in a fixed cell for the elastic constants, 9 runs (12 atoms, 120 k-points): from 7 s (1 step) to 16 s (5 steps) on 16 vCPUs (AMD EPYC), summing to 1.9 min."]}}